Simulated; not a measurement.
{"formula": "Ca3Sn2S7", "space_group": "Ima2", "property": "orbital make-up of the electronic states", "method": {"name": "r²SCAN+rVV10, with Löwdin's projections of the states", "program": "our DFT code", "known_error": "In our tests on 61 crystals, our DFT code and VASP agreed within 0.05 eV on a centre and 1 point on a share nine times in ten, but another choice of orbitals often changes a share by 10 to 60% of itself, and typically moves a centre by 0.1 eV, or by 0.3 for an early metal's d and 0.7 for a metal's p."}, "notes": ["Our DFT code projects the states on free atoms' orbitals, made orthogonal by Löwdin's method, and our own script averages over energy, so counts and shares are approximate.", "A shell's centre is the mean energy of the middle 80% of its filled states, over all its element's atoms, and its marks are the means around their 10% and 90% points. Its count includes its share of the bonds, so a formally empty shell has one too.", "Energies are from the valence-band top, and states are counted down to −17 eV. A shell may have gaps between its marks, so its centre is a mean and needn't be a level. Weight in a distant band can pull a mark far out, and the centre too.", "The shares of the highest filled and the lowest empty state are means over any states that are degenerate with them. Those within 0.3 eV can differ, since a flatter band nearby can outweigh that state.", "The rest of the states lies in shells that aren't named, such as most elements' outer s, or in no orbital, as between the atoms. Most metals' empty p shells aren't projected on, so their neighbours' counts and shares take in part of that weight.", "The empty d shell of Ca is projected on for the shares, and not for the counts.", "The d shell of Ca is wide enough to take in part of the neighbours' states, so its weight in the filled states can be too high.", "These states are calculated without spin–orbit coupling, which would split Sn 5p.", "The remaining notes are on the crystal's structure and ground state.", "The gap in r²SCAN+rVV10 is typically 20 to 30% too narrow, by our tests."], "caution": "The crystal's structure or ground state is in some doubt; see the notes after the results.", "values": {"filled_shells": {"Sn 5s": {"electrons_per_atom": 1.2, "centre_eV": -8.2, "lower_mark_eV": -13.1, "upper_mark_eV": -5.6}, "Sn 5p": {"electrons_per_atom": 2.0, "centre_eV": null, "lower_mark_eV": null, "upper_mark_eV": -2.2}, "S 3p": {"electrons_per_atom": 5.0, "centre_eV": -1.78, "lower_mark_eV": -4.0, "upper_mark_eV": -0.6}}, "shares_within_0.3_eV_of_the_valence_band_top_percent": {"S 3p": 92, "Ca 3d": 3, "Sn 5p": 2, "the rest": 3}, "shares_within_0.3_eV_of_the_conduction_band_bottom_percent": {"S 3p": 39, "Sn 5s": 32, "Ca 3d": 12, "Sn 5p": 4, "the rest": 12}, "shares_of_the_highest_filled_state_percent": {"S 3p": 94, "Ca 3d": 2, "Sn 5p": 2, "the rest": 2}, "shares_of_the_lowest_empty_state_percent": {"S 3p": 39, "Sn 5s": 33, "Ca 3d": 12, "Sn 5p": 4, "the rest": 11}}, "structure": {"cell": {"a": 27.494, "b": 6.474, "c": 14.204}, "sites": [["Ca", "4a", 0, 0, 0], ["Ca", "4b", 0.25, 0.0014, 0.2824], ["Ca", "8c", 0.107, 0.4976, 0.2363], ["Ca", "8c", 0.1718, 0.0026, 0.0144], ["Sn", "4a", 0, 0, 0.2422], ["Sn", "4b", 0.25, 0.0796, 0.6006], ["Sn", "8c", 0.1071, 0.5645, 0.9266], ["S", "4b", 0.25, 0.243, 0.4477], ["S", "4b", 0.25, 0.7149, 0.6047], ["S", "8c", 0.04, 0.7522, 0.3455], ["S", "8c", 0.046, 0.2175, 0.1458], ["S", "8c", 0.0955, 0.2052, 0.9134], ["S", "8c", 0.0965, 0.7379, 0.0727], ["S", "8c", 0.1724, 0.7434, 0.8492], ["S", "8c", 0.1831, 0.2477, 0.6776]], "relaxed_in": "r²SCAN+rVV10", "starting_structure": "a calculated one from the Materials Project"}, "ground_state": {"method": "r²SCAN+rVV10", "program": "our DFT code", "energy_above_hull_meV_per_atom": 55, "magnetic_order": "none"}, "notes_on_the_results": {"notes": ["Part of Sn 5p lies far down, among the s bands, which pull its lower mark down to −11.9 eV, and can pull its centre too, which comes out at −5.53 eV, so neither is given as a value.", "The remaining notes are on the crystal's structure and ground state.", "Learned potentials relaxed some other structures of this formula and put them higher, and DFT didn't calculate them, so one may still be lower."]}, "run_times": {"this_property": ["Our DFT code, r²SCAN+rVV10 single point with density of states, 2 runs (48 atoms, 4×4×4 k-mesh, 9×9×9 k-mesh for the density of states): 22 to 32 min each on 16 vCPUs (Intel Xeon).", "Of these, the runs added for the analysis of the shells (methods run: r²SCAN+rVV10) used 6.0 vCPU-hours.", "Of these, the runs added for the analysis of the band edges (methods run: r²SCAN+rVV10) used 8.4 vCPU-hours.", "A calculation may also rest on runs that weren't added for it."]}}